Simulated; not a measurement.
{"formula": "Zn2SnSiAs4", "space_group": "I-42m", "property": "refractive index and optical absorption", "method": {"name": "r²SCAN by independent particles, moved to HSE06's gap, without excitons, local fields, phonons or spin–orbit coupling", "program": "dft", "known_error": "In our tests on 54 crystals with direct gaps over 1.2 eV, it missed the refractive index measured below the gap by 3% on average, while Abbe numbers were about a quarter too high, and absorption near the edge was often only half the measured."}, "caution": "Some of these results are doubtful; see the notes after them.", "values": {"refractive_index_at_long_wavelengths": 3.43, "electronic_permittivity": 11.7, "refractive_index_at_589_nm": 3.67, "refractive_index_at_589_nm_by_polarisation": {"across c": 3.53, "along c": 3.95}, "birefringence_at_long_wavelengths": 0.023, "birefringence_at_589_nm": 0.416, "abbe_number": null, "onset_of_direct_absorption_at_1_per_μm_eV": 0.86, "onset_above_band_gap_eV": 0.11, "onset_of_direct_absorption_at_10_per_μm_eV": 1.88, "direct_absorption_at_589_nm_per_μm": 16, "efficiency_of_an_ideal_solar_cell_0.5_μm_thick_by_direct_absorption_percent": 22.3}, "structure": {"cell": {"a": 5.702, "c": 11.431}, "sites": [["Zn", "4d", 0, 0.5, 0.25], ["Sn", "2a", 0, 0, 0], ["Si", "2b", 0, 0, 0.5], ["As", "8i", 0.2297, 0.2297, 0.3697]], "relaxed_in": "r²SCAN", "starting_structure": "a calculated one from the Alexandria database"}, "ground_state": {"method": "r²SCAN", "program": "dft", "energy_above_hull_meV_per_atom": 15, "magnetic_order": "none"}, "notes_on_the_results": {"notes": ["Every transition is moved up by 0.38 eV, which makes the least direct gap 0.78 eV, as in HSE06. The band gap in HSE06 is 0.75 eV, and without phonons nothing is absorbed between the two.", "The transition across r²SCAN's least direct gap, at Γ, is allowed: its Kane energy 2|p|²/m is 5.21 eV, as a mean over polarisations (7.8 across c and 0.00 along c). That is summed over the 2 transitions within about 0.03 eV of the lowest.", "Some polarisation reaches 1 per μm at 0.81 eV, and at 1.01 eV all of them do, a spread of 0.19 eV. By axis, it is first reached at 0.81 eV across c and 1.01 eV along c.", "Up to 8 eV, the mean ε₂, smoothed, has a peak of 21 at 4.3 eV.", "Light of 589 nm lies above the direct gap, so the index there is the real part of a complex one, which we haven't tested and which can change fast with the wavelength. The mean index doesn't rise from 656 nm to 486, where it is 3.83 and 3.55, so it has no Abbe number.", "Sunlight (AM1.5G) offers 57.8 mA/cm² above the band gap of 0.75 eV, of which a film 500 nm thick on a mirror, with no reflection at its front, absorbs 51.9. With only the radiative loss of a perfect absorber with that gap, a film's efficiency would be 22.3%.", "Spin–orbit coupling, which is left out, narrows the least direct gap by 0.11 eV, and may move the onsets by as much.", "The onsets share the error of HSE06's gap. In our tests on 27 semiconductors to which it gave under 1 eV, HSE06 missed the measured gap by 0.2 eV on average.", "The remaining notes are on the crystal's structure and ground state.", "In r²SCAN, a gap as narrow as this crystal's is often half the real one, or less."]}, "run_times": {"this_property": ["HSE06 single point with band energies (8 atoms, 75 k-points, bands at 2 k-points): 38 s on 16 vCPUs (AMD EPYC).", "r²SCAN single point with independent-particle optics, 2 runs (8 atoms, 200 k-points): 18 s (1 k-point for the optics, 11 empty bands) and 3.8 min (35 empty bands) on 4 vCPUs (AMD EPYC).", "Together these used 27 vCPU-minutes."]}}